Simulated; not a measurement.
{"material": "amorphous As₄₄In₁₈S₃₈", "family": "infrared chalcogenide glasses", "design": {"base": "As", "second": "S", "second_percent": 38, "third": "In", "third_percent": 18, "fourth": null, "fourth_percent": 0}, "nominal_atomic_percent": {"As": 44.0, "In": 18.0, "S": 38.0}, "method": "One cell of this glass, which learned potentials quenched from the melt and DFT then relaxed. One cell's values scatter about the glass's. The melts were cooled under a load, which was chosen to bring six trial glasses near their measured densities. So fast a quench leaves more disorder than a real glass has, and the composition may really crystallise or unmix. VASP then calculated the cells in r²SCAN+rVV10 at one k-point, without spin. A cell counts as relaxed if no force is over 0.15 eV/Å. A learned potential proposes how the ions follow a strain or a field, and directions in which it slides are pinned. That can leave one cell's modulus a fifth too high. The moduli are Voigt's averages, an upper bound. Neighbours are counted within 0.4 Å of the sum of their covalent radii but not across four-membered rings, and their means are over the atoms. The mean bond length averages each kind of bond's median. The formation energy is from the elements' crystals and molecules, whose runs had their own cutoff and k-meshes, with no correction. The electrons' responses are plain r²SCAN's. The spectrum is of independent electrons on a finer mesh, with the empty bands raised by HSE06's shift. Tauc's line is fitted where α is 100,000 to 400,000 per cm. The index is at 1550 nm, from that spectrum alone. The index leaves out the defects' absorption, below the Tauc gap or under 0.25 eV in r²SCAN. A nearly gapless cell's index can be a fifth from the others'.", "check_against_measurements": {"summary": "Against measurements on chalcogenide films and glasses, this method's mean error, and its root-mean-square error in a change, were: density 3% low and 4% (32 cases, and 1 with no value); Young's modulus 14% low and 20% (32 cases); index 7% high and 11% (18 cases); dielectric constant κ 4% high and 24% (8 cases, and 2 with no value); Tauc gap 22% low and 29% (27 cases). Over amorphous materials of all sorts, they were 1% high and 2% for 50 bond lengths, and 1% high and 13% for 53 coordination numbers. Between like materials the Tauc gap did no better than predicting no change. There were too few cases to judge dielectric constant κ. No formation energy or thermal conductivity was compared.", "properties": {"density": {"bar": "met", "least_change_taken_as_resolved": "10%"}, "Young's modulus": {"bar": "missed, with an error in a change of 20%, against a bar of 13% and 44% for predicting no change", "least_change_taken_as_resolved": "22%"}, "refractive index": {"bar": "missed, with an error in a change of 11%, against a bar of 3.5% and 22% for predicting no change", "least_change_taken_as_resolved": "13%"}, "mean bond length": {"bar": "missed, with an error in a change of 2.7% among films, against a bar of 2% and 22% for predicting no change", "least_change_taken_as_resolved": "4%"}, "mean coordination number": {"bar": "missed, with an error in a change of 13% (15% among films), against a bar of 10% and 69% for predicting no change", "least_change_taken_as_resolved": "17%"}}, "failed": {"Tauc gap, between like materials": "an error in a change of 29%, against a bar of 9% and 24% for predicting no change"}}, "atoms_in_the_cell": {"As": 44, "In": 18, "S": 38}, "density_g_per_cm3": 4.35, "youngs_modulus_gpa": 29.954, "mean_coordination": 3.26, "mean_bond_length_angstrom": 2.509, "formation_energy_ev_per_atom": -0.204, "bulk_modulus_gpa": 24.09, "shear_modulus_gpa": 11.585, "failures": [], "structure_from_the_learned_potential": {"cubic_cell_side_angstrom": 13.47, "positions_angstrom": {"As": [[4.255, 4.48, 5.874], [8.631, 4.389, 4.1], [0.179, 8.918, 6.336], [0.174, 12.287, 5.851], [3.918, 3.954, 3.441], [11.342, 9.04, 11.19], [12.328, 12.191, 8.998], [13.416, 10.258, 11.798], [3.21, 7.594, 7.549], [10.71, 10.543, 8.021], [5.64, 5.703, 2.923], [13.307, 7.571, 4.341], [12.405, 5.454, 2.547], [7.507, 2.376, 12.489], [9.907, 10.972, 11.532], [4.829, 8.33, 5.769], [10.01, 7.801, 4.447], [10.934, 4.016, 7.43], [5.989, 6.197, 5.344], [3.567, 10.005, 0.071], [1.941, 10.556, 5.634], [9.887, 6.106, 2.862], [7.203, 4.25, 7.584], [7.974, 1.433, 9.632], [5.133, 7.914, 1.999], [0.987, 8.325, 0.889], [9.951, 2.107, 12.773], [6.767, 3.015, 1.309], [0.412, 10.272, 9.328], [0.781, 2.583, 1.41], [9.545, 4.359, 10.357], [1.52, 4.392, 3.093], [1.943, 8.08, 3.186], [12.045, 8.636, 8.892], [10.747, 3.46, 5.022], [12.117, 7.498, 1.183], [6.253, 3.319, 9.619], [8.326, 12.403, 9.362], [11.865, 10.539, 5.783], [7.219, 4.62, 11.457], [12.039, 12.323, 11.51], [10.29, 1.965, 10.251], [11.702, 8.996, 3.127], [9.153, 5.518, 8.222]], "In": [[5.525, 11.683, 6.912], [0.243, 12.832, 3.242], [0.724, 2.656, 4.921], [6.646, 10.97, 2.793], [4.508, 0.799, 3.786], [6.227, 7.318, 13.089], [7.886, 1.628, 7.018], [9.768, 7.336, 12.473], [4.218, 12.614, 10.052], [5.932, 9.12, 9.424], [2.189, 2.071, 11.045], [3.301, 6.502, 11.254], [0.633, 4.312, 8.683], [8.296, 0.871, 3.688], [10.403, 12.071, 1.318], [0.351, 4.88, 12.256], [2.575, 1.377, 7.786], [4.084, 13.339, 0.226]], "S": [[2.326, 3.382, 13.171], [9.432, 10.107, 0.115], [1.953, 6.42, 0.269], [0.122, 2.205, 7.24], [10.019, 1.365, 5.567], [8.919, 11.983, 3.39], [2.568, 0.934, 5.341], [12.46, 5.615, 7.335], [7.051, 8.592, 3.006], [4.995, 0.497, 7.982], [3.01, 3.514, 9.094], [13.235, 2.964, 10.71], [2.68, 11.648, 12.319], [9.124, 0.067, 13.244], [3.934, 10.549, 8.538], [2.463, 5.817, 6.32], [4.725, 6.776, 9.031], [12.399, 4.01, 0.76], [4.586, 1.119, 11.668], [2.603, 0.407, 2.111], [1.95, 10.325, 3.383], [12.626, 1.602, 3.282], [11.135, 5.605, 11.209], [8.891, 2.932, 2.293], [6.449, 1.944, 4.945], [12.788, 11.859, 1.196], [7.607, 7.979, 11.054], [4.276, 8.819, 11.755], [5.022, 11.836, 4.443], [6.626, 9.159, 6.901], [6.627, 11.488, 10.472], [6.189, 0.839, 1.746], [1.026, 6.428, 10.324], [8.337, 6.164, 0.585], [4.97, 5.168, 12.521], [7.968, 12.408, 7.077], [1.771, 13.415, 9.714], [5.57, 11.243, 0.499]]}}, "structure_relaxed_by_dft": {"cubic_cell_side_angstrom": 13.595, "positions_angstrom": {"As": [[4.284, 4.506, 5.932], [8.714, 4.489, 4.067], [0.266, 9.034, 6.405], [0.094, 12.384, 5.899], [3.919, 3.99, 3.475], [11.46, 9.074, 11.257], [12.419, 12.251, 9.089], [13.518, 10.269, 11.93], [3.266, 7.646, 7.661], [10.854, 10.5, 8.144], [5.642, 5.721, 2.955], [13.539, 7.634, 4.428], [12.477, 5.554, 2.535], [7.584, 2.436, 12.556], [10.004, 11.026, 11.616], [4.884, 8.36, 5.86], [10.062, 7.934, 4.219], [11.0, 4.074, 7.454], [6.043, 6.213, 5.385], [3.643, 10.151, 0.08], [1.983, 10.76, 5.694], [9.98, 6.123, 2.741], [7.264, 4.353, 7.686], [8.002, 1.43, 9.651], [5.175, 7.979, 2.056], [1.159, 8.353, 0.952], [10.019, 2.09, 12.833], [6.816, 3.069, 1.249], [0.477, 10.397, 9.467], [0.786, 2.563, 1.497], [9.556, 4.422, 10.4], [1.508, 4.401, 3.167], [2.055, 8.228, 3.279], [12.299, 8.675, 8.985], [10.814, 3.551, 5.022], [12.393, 7.577, 1.143], [6.305, 3.415, 9.679], [8.408, 12.491, 9.462], [11.972, 10.537, 5.882], [7.263, 4.692, 11.526], [12.158, 12.355, 11.642], [10.322, 2.035, 10.28], [11.967, 9.052, 3.114], [9.272, 5.63, 8.264]], "In": [[5.595, 11.815, 6.953], [0.234, 12.909, 3.254], [0.671, 2.652, 5.0], [6.676, 11.093, 2.799], [4.49, 0.879, 3.806], [6.272, 7.416, 13.224], [7.906, 1.693, 7.056], [9.816, 7.416, 12.527], [4.26, 12.744, 10.101], [5.965, 9.217, 9.49], [2.221, 2.053, 11.161], [3.335, 6.599, 11.438], [0.546, 4.267, 8.889], [8.326, 0.912, 3.674], [10.478, 12.191, 1.246], [0.542, 4.847, 12.494], [2.552, 1.38, 7.863], [4.075, 13.519, 0.19]], "S": [[2.436, 3.307, 13.352], [9.563, 10.144, 0.083], [2.171, 6.459, 0.377], [0.074, 2.191, 7.349], [10.054, 1.461, 5.554], [8.962, 12.129, 3.342], [2.534, 0.922, 5.395], [12.594, 5.617, 7.433], [7.042, 8.681, 3.12], [5.026, 0.52, 8.025], [2.967, 3.541, 9.183], [13.349, 2.949, 10.957], [2.72, 11.747, 12.423], [9.16, 0.053, 13.279], [3.978, 10.665, 8.579], [2.542, 5.892, 6.399], [4.752, 6.85, 9.179], [12.552, 4.065, 0.782], [4.66, 1.137, 11.727], [2.57, 0.419, 2.12], [1.953, 10.484, 3.442], [12.727, 1.583, 3.293], [11.135, 5.484, 11.478], [8.912, 2.976, 2.252], [6.499, 2.01, 4.97], [12.889, 11.969, 1.166], [7.671, 8.01, 11.15], [4.372, 8.935, 11.904], [5.066, 12.015, 4.461], [6.678, 9.246, 6.947], [6.67, 11.577, 10.538], [6.19, 0.915, 1.73], [1.012, 6.435, 10.563], [8.458, 6.331, 0.705], [5.024, 5.228, 12.674], [8.049, 12.52, 7.184], [1.783, 13.511, 9.812], [5.611, 11.407, 0.488]]}}, "run_times": ["melt and quench on a learned NEP in LAMMPS, and an anneal on PET-MAD-S 1.6, 6 runs (100 atoms): 1,278 to 1,585 s each on 4 vCPUs (AMD EPYC).", "r²SCAN+rVV10 relaxation in VASP, 6 runs (100 atoms): 429 to 705 s each on 16 vCPUs (AMD EPYC, Intel Xeon).", "r²SCAN response to a field in VASP, 3 runs (100 atoms): 905 to 2,712 s each on 16 vCPUs (AMD EPYC, Intel Xeon).", "r²SCAN+rVV10 force constants in VASP, 3 runs (100 atoms): 357 to 730 s each on 16 vCPUs (AMD EPYC, Intel Xeon).", "r²SCAN+rVV10 elastic constants in VASP, 6 runs (100 atoms): 581 to 880 s each on 16 vCPUs (AMD EPYC, Intel Xeon).", "HSE06 levels in VASP, 4 runs (100 atoms): 97 to 177 s each on 16 vCPUs (AMD EPYC, Intel Xeon).", "r²SCAN optical spectrum in VASP, 4 runs (100 atoms): 316 to 783 s each on 16 vCPUs (AMD EPYC, Intel Xeon).", "r²SCAN response to a field in VASP, with no result: 5,834 s on 16 vCPUs (AMD EPYC)."]}